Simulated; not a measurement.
{"formula": "Ba2CoO4", "space_group": "Pnma", "property": "Bader charges", "method": {"name": "r²SCAN+U (U = 2.3 eV on Co), with Bader's analysis of the density", "program": "our DFT code", "known_error": "In our tests on over 100 crystals, our DFT code's and VASP's mean charges of an element differed by 0.01 e in the median, and by about 0.3 e at most, in perchlorates, where our DFT code's match a calculation with all the electrons."}, "notes": ["A Bader charge is not an oxidation state: in a salt it's usually smaller, and in an alloy it also counts how the atoms share the space.", "Our own script averages the atoms' charges, and gives any maximum of the density on a bond between two like atoms of a non-metal or metalloid to those atoms.", "The remaining notes are on the crystal's structure and ground state.", "In our tests on oxides, the gap in r²SCAN with a U missed measured ones by 0.5 eV on average, and was about as often too wide as too narrow.", "r²SCAN+U can choose the wrong magnetic order, or give one to a crystal that really has none."], "values": {"mean_charges_e": {"Ba": 1.6, "Co": 1.65, "O": -1.21}, "mean_basin_volumes_Å3": {"Ba": 23.6, "Co": 8.7, "O": 15.4}}, "structure": {"cell": {"a": 7.633, "b": 5.878, "c": 10.494}, "sites": [["Ba", "4c", 0.0111, 0.25, 0.1905], ["Ba", "4c", 0.3514, 0.25, 0.9223], ["Co", "4c", 0.2761, 0.25, 0.5775], ["O", "4c", 0.0089, 0.25, 0.9162], ["O", "4c", 0.1912, 0.25, 0.4166], ["O", "8d", 0.1838, 0.0015, 0.6483]], "relaxed_in": "r²SCAN+U (U = 2.3 eV on Co)", "starting_structure": "a calculated one from the Materials Project"}, "ground_state": {"method": "r²SCAN+U", "program": "our DFT code", "energy_above_hull_meV_per_atom": 0, "magnetic_order": "antiferromagnetic"}, "run_times": {"this_property": ["Our DFT code, r²SCAN+U single point with Bader charges (56 atoms, 48 k-points, spin-polarised): 1.9 min on 16 vCPUs (AMD EPYC)."]}}